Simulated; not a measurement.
{"formula": "YOF", "space_group": "P2_1/c", "property": "vacancy", "of": {"defect": "Y vacancy", "charge": 0}, "method": {"name": "r²SCAN supercell, relaxed in a fixed cell", "program": "dft", "known_error": "In 25 pure metals the vacancy's energy was 0.3 eV from the measured one on average and up to 1.1 eV off, and five vacancies other than O's in compounds with a gap were 0.2 to 1.1 eV too low; no alloy or metallic compound was checked, and of magnetic compounds only two oxides, whose O vacancies were 0.3 and 0.9 eV too high."}, "notes": ["It is in a supercell of 72 atoms that repeats every 10.2 Å.", "In the compound the chemical potential of Y is at most its element's, and wherever it is lower, the vacancy costs less by as much.", "Only the neutral defect was calculated, though in a crystal with a gap a charged one may cost less.", "The remaining notes are on the crystal's structure and ground state.", "The gap in r²SCAN is typically 20 to 30% too narrow, by our tests."], "caution": "Some of these results are doubtful; see the notes after them.", "values": {"formation_energy_with_its_atom_put_in_its_element_eV": 14.5, "the_same_with_no_atom_moved_eV": 16.4, "element_as": "hcp Y (space group P6_3/mmc, ferromagnetic in r²SCAN, unlike the real metal; the moments lower that metal by about 40 meV per Y atom)", "change_of_net_moment_muB": 1.0}, "structure": {"cell": {"a": 5.607, "b": 5.502, "c": 5.596, "beta": 99.7}, "sites": [["Y", "4e", 0.1953, 0.0245, 0.2863], ["O", "4e", 0.036, 0.7478, 0.51], ["F", "4e", 0.4468, 0.1868, 0.6422]], "relaxed_in": "r²SCAN", "starting_structure": "a calculated one from the Alexandria database"}, "ground_state": {"method": "r²SCAN", "program": "dft", "energy_above_hull_meV_per_atom": 6, "magnetic_order": "none"}, "notes_on_the_results": {"notes": ["Relaxing moves the nearest atoms: 4 O by between 0.79 Å inwards and 0.27 Å outwards; 3 F by 0.20 to 0.33 Å outwards. That counts only the distance from the site, and the whole move is up to 1.34 Å. The distances that shorten by 0.4 Å or more, to under 3.6 Å, are 1 O–O from 2.76 to 1.34 Å, 1 O–Y from 4.31 to 3.36 Å, 1 O–Y from 4.64 to 3.49 Å, 1 O–O from 3.91 to 3.13 Å, 1 F–O from 3.85 to 2.99 Å, 1 O–O from 3.97 to 3.37 Å and 1 more, which may include new bonds.", "The crystal's gap in r²SCAN is 5.61 eV, and the vacancy leaves 2.0 electrons in it, about 0.3 eV above the valence band, and 1.0 empty states in it, about 1.2 eV above the valence band, and 2.0 empty states in it, about 5.1 eV above the valence band. Further filled levels lie up to about 0.2 eV above the valence band.", "Many real oxides, nitrides and halides trap a hole on one or two anions beside a cation's vacancy, and a functional without exact exchange tends to spread it. So such a vacancy's empty levels may lie much deeper in the gap, and nothing here shows that it is a shallow acceptor.", "A learned potential (PET-OMat) gave DFT its first guess. It also pushed the atoms around this vacancy to look for other minima, and the lowest that it reached in that way led DFT to the form that counts. Such a search can miss a still lower one. Four further starting structures for DFT had a new bond between two of the vacancy's anions. Those gave no clearly lower form. Also relaxed: the same site from its first guess, 0.62 eV higher (its largest move is F's 0.43 Å); the same site from a starting structure with bonded anions, 2.22 eV higher (its largest move is F's 1.48 Å and its shortest new contact is F–O at 1.46 Å).", "The remaining notes are on the crystal's structure and ground state.", "The crystal lies 6 meV per atom above another structure of this formula, a measured one (COD 2106385) in space group R-3m."]}, "run_times": {"this_property": ["The learned potential PET-OMat, relaxations of a supercell with a vacancy (71 atoms, 1 defect position): 70 s on 16 vCPUs (AMD EPYC).", "r²SCAN relaxation in a fixed cell, 15 runs (9 k-points): from 33 s (72 atoms, 5 steps) to 2.5 min (71 atoms, spin-polarised, 10 steps) on 16 vCPUs (AMD EPYC), summing to 21 min.", "r²SCAN single point, 19 runs (71 atoms, spin-polarised): from 41 s (9 k-points) to 83 s (18 k-points) on 16 vCPUs (AMD EPYC), summing to 17 min.", "r²SCAN single point, 2 runs (12 atoms): 13 s (54 k-points) and 17 s (108 k-points) on 4 vCPUs (AMD EPYC).", "Together these used 10 vCPU-hours.", "Its runs, timed or not, include those on the perfect crystal, but not any shared ones behind its element's energy."]}}